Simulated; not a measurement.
{"formula": "NpCl4F", "space_group": "I4/m", "property": "electric field gradients and quadrupole couplings", "method": {"name": "r²SCAN+rVV10", "program": "dft", "known_error": "In our tests on 74 crystals, none a known magnet or with a U, 83 quadrupole couplings lay typically 10% from the measured ones, but small ones can be far off, and in four salts with nearly degenerate d orbitals Fe's Mössbauer splittings were mostly 1.6 to 3 times too large."}, "notes": ["The gradients are for atoms at rest. Vzz is the tensor's principal value of largest size. A coupling is the size of eQVzz/h, for the isotope's tabulated quadrupole moment Q (Stone, IAEA, INDC(NDS)-0833, 2021).", "Spin–orbit coupling is left out, which can move the gradients at and beside Np. In our tests it moved some heavy elements' by next to nothing, and Bi's in Bi₂Se₃ by over half.", "The gradients are those of the magnetic state, whose order, uneven filling of the orbitals or slight distortion can give a site a gradient or an asymmetry that the structure's symmetry forbids. Where it makes a site's atoms differ, the largest is given. An NQR line leaves out the hyperfine field of that order, which would split it.", "The remaining notes are on the crystal's structure and ground state.", "A partly filled 5f shell has several states in r²SCAN, and a calculation can end in one that is up to 0.1 eV per atom above the lowest, with another gap and another ranking of the magnetic orders.", "The ground state's moments on neptunium are the spins alone, without the orbital moments that spin–orbit coupling brings. The real moments on neptunium, and their order, may be quite different, or they may vanish.", "r²SCAN puts the filled 5f levels of neptunium too high and the empty ones too low, so the real gap may be much wider than r²SCAN's, as it was by 1.5 to 2 eV in our tests of three dioxides.", "r²SCAN+rVV10 can choose the wrong magnetic order, or give one to a crystal that really has none."], "caution": "The crystal's structure or ground state is in some doubt; see the notes after the results.", "values": {"sites": {"Np": {"Vzz_1e21_V_per_m2": null}, "Cl": {"Vzz_1e21_V_per_m2": 6.82, "asymmetry": 0.36, "Vzz_axis": "at right angles to c (towards a neighbouring Np)", "isotope": "35Cl", "quadrupole_coupling_size_MHz": 13.5, "highest_NQR_line_MHz": 6.88}, "F": {"Vzz_1e21_V_per_m2": 6.61, "asymmetry": 0.36}}}, "structure": {"cell": {"a": 8.526, "c": 4.471}, "sites": [["Np", "2a", 0, 0, 0], ["Cl", "8h", 0.077, 0.2784, 0], ["F", "2b", 0, 0, 0.5]], "relaxed_in": "r²SCAN+rVV10", "starting_structure": "a calculated one from the Alexandria database"}, "ground_state": {"method": "r²SCAN+rVV10", "program": "dft", "energy_above_hull_meV_per_atom": 45, "magnetic_order": "antiferromagnetic", "kind_of_order_is_decided_in_this_method": false}, "notes_on_the_results": {"notes": ["In 10²¹ V/m², Vzz comes out as +9.46 (asymmetry 0.72) at Np. That isn't given as a value, since the f shell may be partly filled, and this calculation can't be relied on for which of its orbitals are filled.", "By Löwdin's projections, Cl's p orbital along the axis of Vzz holds 1.63 electrons, and the two across it 1.78 each on average. These counts move charge from anions to cations, so they compare only between sites with like neighbours, and to about 0.03 electron. In our tests an imbalance of under 0.2 electron followed the gradient poorly.", "The remaining notes are on the crystal's structure and ground state.", "The magnetic order is undecided, since the lowest states are too close to rank with confidence.", "The gap depends on the order: in r²SCAN+rVV10 and on the same k-points, another state, with a net moment of 2.0 μB per formula unit, has a gap that is 0.17 eV narrower.", "In its magnetic order, a distortion shifts atoms by up to 0.01 Å, which is averaged out in the structure that is given."]}, "run_times": {"this_property": ["r²SCAN+rVV10 single point with electric field gradients (12 atoms, 140 k-points, spin-polarised): 2.3 min on 16 vCPUs (Intel Xeon).", "r²SCAN+rVV10 single point (12 atoms, 140 k-points, spin-polarised): 2.4 min on 16 vCPUs (Intel Xeon).", "Together these used 75 vCPU-minutes."]}}